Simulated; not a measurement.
{"formula": "KSrTaS4", "space_group": "P2_1/m", "property": "relaxed structure and formation energy", "method": {"name": "r²SCAN+rVV10", "program": "dft"}, "notes": ["A learned potential took the relaxation's first steps, and DFT finished it. No distortion of lower symmetry was looked for, except any that an order of spins or orbitals brings, so the crystal may be unstable against one.", "The values with spin–orbit coupling rest on a further run, with no atom moved. All the others leave it out.", "The hull is built from a list of measured and predicted phases of these elements, in the same method. Most of those were relaxed by a learned potential and then loosely by DFT, which in a few left the potential's cell as it was.", "In our tests the cohesive energies of 22 transition metals missed by 0.4 eV per atom on average, and a compound carries its elements' errors in proportion.", "A label such as S1 counts that element's sites, in the structure's order.", "Our list of phases has no other structure of this formula, so none was compared.", "The gap in r²SCAN+rVV10 is typically 20 to 30% too narrow, by our tests."], "values": {"formation_energy_eV_per_atom": -1.664, "energy_above_hull_meV_per_atom": 0, "cohesive_energy_eV_per_atom": 5.02, "band_gap_eV": 2.77, "gap_is_direct": true, "least_direct_gap_eV": 2.77, "density_g_per_cm3": 3.69, "volume_Å3_per_atom": 28.0, "magnetic_order": "none", "formation_energy_with_spin_orbit_eV_per_atom": -1.663, "band_gap_with_spin_orbit_eV": 2.77, "least_direct_gap_with_spin_orbit_eV": 2.77, "dimensions_of_bonding": 3, "is_polar": false, "nearest_neighbours_Å": {"Ta–S": 2.27, "Sr–S": 3.01, "K–S": 3.19}, "neighbours": {"K": "8 S at 3.19 to 3.56 Å", "Sr": "8 S (6 at 3.01 to 3.13 and 2 at 3.62 Å) [1 more S at 4.22 Å]", "Ta": "4 S at 2.27 Å [TaS₄ tetrahedron, angles 102 to 113°]", "S1": "1 Ta at 2.27 Å, 3 Sr (1 at 3.06 and 2 at 3.62 Å) and 1 K at 3.23 Å", "S2": "1 Ta at 2.27 Å, 1 Sr at 3.01 Å and 3 K (1 at 3.19 and 2 at 3.56 Å)", "S3": "1 Ta at 2.27 Å, 2 Sr at 3.03 and 3.13 Å and 2 K at 3.35 and 3.40 Å"}, "shortest_distances_of_other_pairs_Å": {"Sr–Ta": 3.65, "K–Ta": 3.94}, "lowest_mixture_of_other_formulas": [{"formula": "Sr17Ta10S42", "space_group": "P1", "share_of_atoms": 0.58, "formation_energy_eV_per_atom": -1.81, "structure_is_from": "the Materials Project"}, {"formula": "K3TaS4", "space_group": "Pnma", "share_of_atoms": 0.336, "formation_energy_eV_per_atom": -1.481, "structure_is_from": "the Materials Project"}, {"formula": "KTaS3", "space_group": "Pnma", "share_of_atoms": 0.084, "formation_energy_eV_per_atom": -1.32, "structure_is_from": "our own calculations"}], "energy_above_that_mixture_meV_per_atom": -6}, "structure": {"cell": {"a": 6.968, "b": 6.84, "c": 8.629, "beta": 107.63}, "sites": [["K", "2e", 0.2228, 0.25, 0.4331], ["Sr", "2e", 0.2708, 0.25, 0.9463], ["Ta", "2e", 0.7162, 0.25, 0.8072], ["S", "2e", 0.9049, 0.25, 0.0721], ["S", "2e", 0.9152, 0.25, 0.6425], ["S", "4f", 0.4983, 0.008, 0.2384]], "relaxed_in": "r²SCAN+rVV10", "before_relaxation": {"source": "a calculated one from the Alexandria database", "space_group": "P2_1/m", "cell": {"a": 7.07, "b": 6.997, "c": 8.867, "beta": 106.81}, "sites": [["K", "2e", 0.2247, 0.25, 0.4326], ["Sr", "2e", 0.2737, 0.25, 0.9478], ["Ta", "2e", 0.724, 0.25, 0.8143], ["S", "2e", 0.9095, 0.25, 0.0708], ["S", "2e", 0.9241, 0.25, 0.6534], ["S", "4f", 0.4879, 0.0048, 0.2295]]}}, "notes_on_the_results": {"notes": ["Through its 8 S, Sr shares edges with 4 Sr and 4 Ta, and corners with 2 Sr. Through its 4 S, Ta shares edges with 4 Sr. That count leaves out K.", "The formation energy is relative to bcc K, fcc Sr (ferromagnetic in r²SCAN+rVV10, unlike the real metal; the moments lower that metal by about 8 meV per Sr atom), bcc Ta and orthorhombic S₈.", "The relaxed crystal is itself among the listed phases, one from Alexandria.", "No moments survive from a start with parallel spins.", "The band gap is direct, at Γ. The valence bands are as high at a point near k = (0.2, 0, 0), to within 0.01 eV. Here k is in the reciprocal axes of the conventional cell."], "on_the_method": {"known_error": "On compounds with a large volume per atom in our tests, it missed measured formation enthalpies by 0.06 eV per atom and volumes by 1.7% on average. Its competing phases and elements may have used any of our builds. Put on one zero, their energies agreed within 0.13 meV per atom in nine of ten, but about one magnetic run in fifty ended in another state."}}, "run_times": {"relaxation_and_ground_state": ["The learned potential PET-MAD, first guess at the structure, which DFT may not use (14 atoms): 10 s on 4 vCPUs (Intel Xeon).", "r²SCAN+rVV10 single point, 2 runs (14 atoms): 17 s (3×3×3 k-mesh) and 25 s (24 k-points, spin-polarised) on 4 vCPUs (Intel Xeon).", "r²SCAN+rVV10 single point (14 atoms, 96 k-points): 6 s on 16 vCPUs (AMD EPYC).", "r²SCAN+rVV10 relaxation (14 atoms, 24 k-points, 6 steps): 12 s on 16 vCPUs (Intel Xeon).", "r²SCAN+rVV10 single point with band energies, 2 runs (14 atoms, 24 k-points): 5 s (bands at 27 k-points) and 20 s (bands at 75 k-points) on 16 vCPUs (AMD EPYC).", "r²SCAN+rVV10+SOC single point with band energies (14 atoms, 3×3×3 k-mesh, bands at 13 k-points): 7 s on 16 vCPUs (AMD EPYC).", "Together these used 17 vCPU-minutes."]}}